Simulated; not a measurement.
{"formula": "Pd4Sb", "space_group": "P-1", "property": "electric field gradients and quadrupole couplings", "method": {"name": "r²SCAN", "program": "our DFT code", "known_error": "In our tests on 74 crystals, 83 quadrupole couplings of various elements lay typically 10% from the measured ones, and within 25% four times in five, though small ones can be far off."}, "notes": ["The gradients are for atoms at rest. Vzz is the tensor's principal value of largest size. A coupling is the size of eQVzz/h, for the isotope's tabulated quadrupole moment Q (Stone, IAEA, INDC(NDS)-0833, 2021). A site's number counts its element's sites in the structure's order.", "Spin–orbit coupling is left out, which can move the gradients at and beside Sb. In our tests it moved some heavy elements' by next to nothing, and Bi's in Bi₂Se₃ by over half.", "At Pd1, Pd2, Pd3 and Pd4, a coarser mesh of k-points may change the gradient by up to a quarter, or by 0.04 × 10²¹ V/m² where it is small."], "caution": "Some of these results are doubtful; see the notes after them.", "values": {"sites": {"Pd1": {"Vzz_1e21_V_per_m2": -4.76, "asymmetry": 0.35, "isotope": "105Pd", "quadrupole_coupling_size_MHz": 76.0, "highest_NQR_line_MHz": 22.3}, "Pd2": {"Vzz_1e21_V_per_m2": -4.19, "asymmetry": 0.21, "isotope": "105Pd", "quadrupole_coupling_size_MHz": 66.9, "highest_NQR_line_MHz": 19.9}, "Pd3": {"Vzz_1e21_V_per_m2": 5.3, "asymmetry": 0.63, "isotope": "105Pd", "quadrupole_coupling_size_MHz": 84.6, "highest_NQR_line_MHz": 23.8}, "Pd4": {"Vzz_1e21_V_per_m2": 4.33, "asymmetry": 0.65, "isotope": "105Pd", "quadrupole_coupling_size_MHz": 69.2, "highest_NQR_line_MHz": 19.4}, "Sb": {"Vzz_1e21_V_per_m2": 5.4, "asymmetry": 0.63, "Vzz_axis": "at 38° to its shortest bond (to Pd)", "isotope": "121Sb", "quadrupole_coupling_size_MHz": 70.9, "highest_NQR_line_MHz": 19.9}}}, "structure": {"cell": {"a": 4.827, "b": 4.903, "c": 7.47, "alpha": 80.69, "beta": 74.04, "gamma": 72.23}, "sites": [["Pd", "2i", 0.0302, 0.2566, 0.3887], ["Pd", "2i", 0.2107, 0.2096, 0.9942], ["Pd", "2i", 0.4001, 0.6938, 0.8185], ["Pd", "2i", 0.4475, 0.2359, 0.5971], ["Sb", "2i", 0.1391, 0.7591, 0.2298]], "relaxed_in": "r²SCAN", "starting_structure": "a guess, made by putting other elements into another crystal's structure, and relaxing or resizing it with learned potentials"}, "ground_state": {"method": "r²SCAN", "program": "our DFT code", "energy_above_hull_meV_per_atom": 6, "magnetic_order": "none"}, "notes_on_the_results": {"notes": ["By Löwdin's projections, Sb's p orbital along the axis of Vzz holds 1.06 electrons, and the two across it 1.08 each on average. These counts move charge from anions to cations, so they compare only between sites with like neighbours, and to about 0.03 electron. In our tests an imbalance of under 0.2 electron followed the gradient poorly.", "The gradient at Pd1, Pd2, Pd3 and Pd4 is what is left of large parts that cancel. In our repeats of gradients over 0.3 × 10²¹ V/m² that passed our other checks, our DFT code's and VASP's sizes differed by over a quarter at 3 of 36 sites of Pd and 12 of 55 of Pt."]}, "run_times": {"this_property": ["Our DFT code, r²SCAN single point with electric field gradients, 2 runs (10 atoms): 29 s (1,183 k-points) and 72 s (2,601 k-points) on 16 vCPUs (AMD EPYC).", "Our DFT code, r²SCAN single point (10 atoms, 540 k-points): 34 s on 16 vCPUs (AMD EPYC).", "Together these used 36 vCPU-minutes."]}}